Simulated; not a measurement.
{"formula": "Gd2GeO5", "space_group": "P2_1/c", "property": "band gap and magnetic moments under pressure", "method": {"name": "r²SCAN, from cells of slightly less and more volume with the shape and atoms relaxed, at 0 K", "program": "dft", "known_error": "In our tests of r²SCAN on nine mostly stiff crystals without moments, the gap's dE/d ln V was on average 1.0 eV from the measured one and its dE/dP 7 meV per GPa, though a soft crystal's error per GPa can be many times that, and those tests say nothing of a magnet's slopes."}, "notes": ["The remaining notes are on the crystal's structure and ground state.", "The gap in r²SCAN is typically 20 to 30% too narrow, by our tests.", "r²SCAN can choose the wrong magnetic order, or give one to a crystal that really has none."], "caution": "The crystal's structure or ground state is in some doubt; see the notes after the results.", "values": {"gap_slope_with_pressure_meV_per_GPa": 32.4, "gap_slope_with_log_volume_eV": -3.3, "least_direct_gap_slope_with_log_volume_eV": -3.3, "log_moment_slope_with_log_volume": 0.01, "hydrostatic_bulk_modulus_GPa": 102}, "structure": {"cell": {"a": 9.333, "b": 7.087, "c": 6.841, "beta": 104.98}, "sites": [["Gd", "4e", 0.0256, 0.127, 0.2313], ["Gd", "4e", 0.3671, 0.1356, 0.0446], ["Ge", "4e", 0.3018, 0.5911, 0.0232], ["O", "4e", 0.1099, 0.635, 0.9928], ["O", "4e", 0.1105, 0.1171, 0.9332], ["O", "4e", 0.2848, 0.0816, 0.3275], ["O", "4e", 0.3908, 0.7034, 0.494], ["O", "4e", 0.39, 0.0599, 0.7194]], "relaxed_in": "r²SCAN", "starting_structure": "a calculated one from the Materials Project"}, "ground_state": {"method": "r²SCAN", "program": "dft", "energy_above_hull_meV_per_atom": 0, "band_gap_eV": 4.52, "magnetic_order": "antiferromagnetic", "kind_of_order_is_decided_in_this_method": false}, "notes_on_the_results": {"notes": ["With 2% less and more volume (steps of 0.02 in ln V), and the shape and atoms relaxed, in the same magnetic order, the pressure changes by +2.49 and −1.58 GPa, which is a bulk modulus of 102 GPa. Each 1% of volume changes a by 0.45%, b by 0.04% and c by 0.32%, and the angles too.", "The r²SCAN gap changes by +67 meV when squeezed and by −66 meV when stretched, so dE/d ln V is −3.30 eV and dE/dP is 32.4 meV per GPa.", "The gap stays direct, so the least direct gap has nearly the same slope.", "The integral of the spin density's size, which is 1.76 μB per atom, changes by −0.03% when squeezed and by +0.02% when stretched, so d ln m/d ln V is 0.01.", "The remaining notes are on the crystal's structure and ground state.", "The magnetic order is undecided, since the lowest states are too close to rank with confidence."]}, "run_times": {"this_property": ["r²SCAN relaxation in a fixed cell, 7 runs (32 atoms, 90 k-points, spin-polarised): from 11 min (4 steps) to 19 min (7 steps) on 16 vCPUs, summing to 1.8 h.", "r²SCAN single point with band energies, 3 runs (32 atoms, 90 k-points, spin-polarised): from 4.4 min to 5.7 min (both of those: bands at 34 k-points) on 16 vCPUs, summing to 16 min.", "Together these used 33 vCPU-hours."]}}